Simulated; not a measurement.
{"formula": "RaNp(PO4)2", "space_group": "C2/c", "property": "band gap", "method": {"name": "HSE06, without phonons or spin–orbit coupling", "program": "dft", "known_error": "We have no test on such magnets, and in our tests on four magnetic dioxides of actinides HSE06 missed the measured gap by 0.3 eV on average."}, "notes": ["Spin–orbit coupling, which is left out, splits a partly filled f shell, and may change this gap markedly.", "Coordinates of k are in the reciprocal axes of the conventional cell.", "The remaining notes are on the crystal's structure and ground state.", "Nearly all the compounds of Ra from which the hull is built are copies of like elements' compounds, so a missing competing phase is likelier than usual.", "A partly filled 5f shell has several states in r²SCAN, and a calculation can end in one that is up to 0.1 eV per atom above the lowest, with another gap and another ranking of the magnetic orders.", "The ground state's moments on neptunium are the spins alone, without the orbital moments that spin–orbit coupling brings. The real moments on neptunium, and their order, may be quite different, or they may vanish.", "r²SCAN puts the filled 5f levels of neptunium too high and the empty ones too low, so the real gap may be much wider than r²SCAN's, as it was by 1.5 to 2 eV in our tests of three dioxides.", "r²SCAN can choose the wrong magnetic order, or give one to a crystal that really has none."], "caution": "The crystal's structure or ground state is in some doubt; see the notes after the results.", "structure": {"cell": {"a": 13.002, "b": 5.407, "c": 9.497, "beta": 102.95}, "sites": [["Ra", "4c", 0.25, 0.25, 0], ["Np", "4e", 0, 0.187, 0.25], ["P", "8f", 0.0855, 0.2599, 0.6123], ["O", "8f", 0.0304, 0.184, 0.9088], ["O", "8f", 0.1071, 0.487, 0.1877], ["O", "8f", 0.1184, 0.28, 0.466], ["O", "8f", 0.1478, 0.0501, 0.7047]], "relaxed_in": "r²SCAN", "starting_structure": "a guess, made by putting other elements into another crystal's structure, with its cell estimated from like compounds, by learned potentials and a fit to DFT's volumes"}, "values": {"band_gap_eV": 3.84, "gap_type": "direct", "valence_top_at": "zone-boundary point k = (1, 0, −0.5)", "conduction_bottom_at": "zone-boundary point k = (1, 0, −0.5)", "least_direct_gap_eV": 3.84, "band_gap_with_spin_orbit_eV": null}, "ground_state": {"method": "r²SCAN", "program": "dft", "energy_above_hull_meV_per_atom": 0, "band_gap_eV": 1.68, "band_gap_with_spin_orbit_eV": 1.54, "magnetic_order": "antiferromagnetic", "kind_of_order_is_decided_in_this_method": false}, "notes_on_the_results": {"notes": ["The valence bands are as high at the zone-boundary point k = (1, 0, 0), to within 0.01 eV.", "HSE06 with spin–orbit coupling isn't set up here for magnets. The change that the coupling makes in r²SCAN would leave a gap of 3.70 eV, but what it does to this partly filled shell there needn't hold in HSE06.", "The remaining notes are on the crystal's structure and ground state.", "The magnetic order is undecided, since the lowest states are too close to rank with confidence.", "The gap depends on the order: in r²SCAN and on the same k-points, another state, with a net moment of 3.0 μB per formula unit, has a gap that is 0.11 eV narrower."]}, "run_times": {"this_property": ["HSE06 single point with band energies, 2 runs (24 atoms, 24 k-points, bands at 3 k-points, spin-polarised): 9.1 to 11 min each on 32 vCPUs (Intel Xeon).", "PBEsol+U single point, 2 runs (24 atoms, 9 k-points, spin-polarised): 32 to 81 s each on 4 vCPUs (Intel Xeon).", "PBEsol+U search for the lowest filling of the orbitals (24 atoms, 9 k-points, spin-polarised, light settings): 2.1 min on 4 vCPUs (Intel Xeon).", "Together these used 11 vCPU-hours."]}}